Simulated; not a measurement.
{"formula": "Ba3PaTi2O9", "space_group": "P-3m1", "property": "band gap", "method": {"name": "HSE06, without phonons or spin–orbit coupling", "program": "dft", "known_error": "In our tests on seven magnetic oxides of Ti or V, HSE06's gap was 0.9 to 2.2 eV wider than the measured one."}, "notes": ["The least direct gap is taken within one spin.", "Spin–orbit coupling, which is left out, may narrow this gap, as it does those of UO₃'s forms by 0.4 to 1.0 eV (Wei et al., 2025).", "Without it, HSE06's gaps for four of those are 0.3 to 1.3 eV wider than the measured ones.", "HSE06 can hold up moments and open a false gap in a compound that is really a metal, as many with one d electron or a mixed valence are.", "HSE06 with spin–orbit coupling isn't set up here for magnets.", "The remaining notes are on the crystal's structure and ground state.", "Few compounds of Pa have been made, so a missing competing phase is likelier than usual.", "Without a U, r²SCAN can turn an insulating oxide or halide with moments into a metal.", "r²SCAN can give a metal moments that are too large, or that the real one lacks, and can choose the wrong order."], "caution": "Some of these results are doubtful; see the notes after them.", "values": {"band_gap_eV": 0.34, "gap_type": "indirect", "valence_top_at": "K", "conduction_bottom_at": "Γ", "least_direct_gap_eV": 0.7, "least_direct_gap_at": "K", "band_gap_with_spin_orbit_eV": null, "sizes_of_the_largest_moments_within_atomic_spheres_μB": {"Ti": 0.52}}, "structure": {"cell": {"a": 5.84, "c": 7.218}, "sites": [["Ba", "1a", 0, 0, 0], ["Ba", "2d", "1/3", "2/3", 0.3188], ["Pa", "1b", 0, 0, 0.5], ["Ti", "2d", "1/3", "2/3", 0.8504], ["O", "3e", 0.5, 0, 0], ["O", "6i", 0.1728, 0.8272, 0.678]], "relaxed_in": "r²SCAN", "starting_structure": "a calculated one from the Alexandria database"}, "ground_state": {"method": "r²SCAN", "program": "dft", "energy_above_hull_meV_per_atom": 0, "band_gap_eV": 0.0, "band_gap_with_spin_orbit_eV": 0.0, "magnetic_order": "ferromagnetic", "kind_of_order_is_decided_in_this_method": false}, "notes_on_the_results": {"notes": ["Both edges belong to the majority spin.", "HSE06's state is the lower of two that were found with the d or f orbitals filled differently, by 1 meV per atom.", "The remaining notes are on the crystal's structure and ground state.", "The magnetic order is undecided, since the lowest states are too close to rank with confidence.", "The Ti ions lie on a symmetry axis and, by a rough count from the net moment, may have their d level partly filled, and no run started from a Jahn–Teller distortion that alternates from ion to ion. So r²SCAN could have missed a gap that needs such a distortion, or an order of the orbitals or charges.", "The ground state's Fermi level lies about 0.3 eV above a gap of about 2.8 eV, with 1 electron between them for every 15 atoms."]}, "run_times": {"this_property": ["HSE06 single point with band energies, 3 runs (15 atoms, 100 k-points, spin-polarised): from 3.6 min (bands at 4 k-points) to 8.4 min (bands at 20 k-points) on 16 vCPUs, summing to 20 min.", "PBEsol+U single point, 3 runs (15 atoms, 18 k-points, spin-polarised): 12 to 39 s each on 4 vCPUs (Intel Xeon), summing to 68 s.", "PBEsol+U search for the lowest filling of the orbitals (15 atoms, 18 k-points, spin-polarised, light settings): 1.7 min on 4 vCPUs (Intel Xeon).", "Together these used 5.4 vCPU-hours."]}}